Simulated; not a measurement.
{"formula": "CuAuGa2Se4", "space_group": "I-42m", "property": "plasma frequency and Fermi velocity", "method": {"name": "r²SCAN", "program": "The DFT code and BoltzTraP2 26.3.1", "known_error": "In our tests on 28 metals, its plasma frequencies missed the measured ones by 13% in the median and were mostly too high, most of all in the magnets Fe and FeSn, at 1.7 and 2.6 times the measured."}, "notes": ["The remaining notes are on the crystal's structure and ground state.", "r²SCAN puts Cu's and Ag's filled d levels too high, so such a compound's gap is typically 0.6 to 1.1 eV too narrow, and can close."], "caution": "Some of these results are doubtful; see the notes after them.", "structure": {"cell": {"a": 5.638, "c": 11.652}, "sites": [["Cu", "2a", 0, 0, 0], ["Au", "2b", 0, 0, 0.5], ["Ga", "4d", 0, 0.5, 0.25], ["Se", "8i", 0.2357, 0.2357, 0.1278]], "relaxed_in": "r²SCAN", "starting_structure": "a calculated one from the Alexandria database"}, "values": {"plasma_frequency_eV": null, "rms_fermi_velocity_1e5_m_per_s": null, "resistivity_times_mean_free_path_1e-16_ohm_m2": null}, "ground_state": {"method": "r²SCAN", "program": "dft", "energy_above_hull_meV_per_atom": 68, "magnetic_order": "none"}, "notes_on_the_results": {"notes": ["BoltzTraP2 interpolated the bands from 15025 irreducible k-points. The sums over the Fermi surface are at 300 K, without spin–orbit coupling. The plasma frequency is Drude's, unscreened. All electrons are taken to have one mean free path λ, which isn't calculated. Correlations that make electrons heavier are left out. The figures below failed a check, so they are only a guide, and aren't given as values.", "The plasma frequency is 0.26 eV in the ab plane and 0.17 along c, with a root mean square of 0.23. The root-mean-square velocity is 3.54 × 10⁵ m/s. On their own k-mesh, these sums have 0.004 states per eV and atom at the Fermi level.", "The resistivity times λ is 3400 × 10⁻¹⁶ Ω m² in the ab plane and 6600 along c, with a harmonic mean of 4100. A product of over 999 isn't given as a value, since it is only rough, and the k-mesh's noise can make it far too low.", "With under 0.02 states per eV and atom at the Fermi level the sums are unsure, since the k-meshes may miss or misjudge such small pockets of carriers. The valence and conduction bands overlap by next to nothing, if at all, so the number of carriers depends strongly on the temperature.", "A plasma frequency under 0.2 eV may be mostly the k-mesh's noise."]}, "run_times": {"this_property": ["r²SCAN single point with band energies, 2 runs (8 atoms, 245 k-points): 22 s (bands at 46 k-points) and 33 s (bands at 114 k-points) on 4 vCPUs (AMD EPYC).", "r²SCAN single point with band energies, 20 runs (8 atoms, 245 k-points): from 19 s (bands at 278 k-points) to 86 s (bands at 1,878 k-points) on 16 vCPUs (AMD EPYC), summing to 16 min.", "BoltzTraP2, band interpolation and Boltzmann transport, 5 runs (8 atoms, 3 bands): from 2 s (46 irreducible k-points) to 24 s (1,881 irreducible k-points) on 4 vCPUs (AMD EPYC), summing to 35 s.", "BoltzTraP2, band interpolation and Boltzmann transport, 2 runs (8 atoms, 3 bands): 2.1 min (5,169 irreducible k-points) and 20 min (15,025 irreducible k-points) on 32 vCPUs.", "Together these used 16 vCPU-hours."]}}